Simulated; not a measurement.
{"film": "amorphous InGaZnO₄ of low density (5.24 g/cm³)", "defect": "none", "method": "Plane-wave PAW DFT in VASP 6.6.1, with the potentials In_d, Ga_d_GW, Zn, O and H, at 450 eV, in a periodic amorphous cell of about 72 metal atoms, made self-consistent at the one k-point (¼, ¼, ¼). Each run begins with a rough one in PBEsol, which in a charged cell gives a BRMIX warning, as it starts from neutral atoms. Every run is a single point at a structure that r²SCAN relaxed in our DFT code, in a cell that a learned potential had quenched. The O K edge is the absorption of X-rays by one O's 1s electron, in the dipole approximation, as the mean of three polarisations. The cell is made self-consistent, without spin, with a whole 1s electron or half of one taken from that O and from the cell, in the meta-GGA r²SCAN or LAK. With that density held, the empty levels are found at four special k-points. A line's energy is its level, plus the cost in total energy of the whole hole in the same functional, plus one constant for each method, which puts crystalline ZnO's highest peak at 537.6 eV, the median of seven published spectra, which span 1.1 eV. Lines are Gaussians, 1 eV wide at half height, and there are no vibrations or excitations of a second electron. Everything is for 528 to 548 eV. The edge is where the cross-section first reaches 0.25 Mb, the mean energy is weighted by it, and a peak is a maximum that stands out by 3% of the highest. An initial-state shift is the depth of r²SCAN's 1s level with no hole, less the mean in the perfect cell. The O were drawn at random. In, Ga and Zn count as bonded to O within 2.65, 2.35 and 2.5 Å, and to H within 2.45, 2.2 and 2.25, and H to O within 1.3.", "film's_making": "The film is modelled by 8 cubic, periodic and stoichiometric cells of 168 atoms, with no surface and no hydrogen of their own. A learned potential cooled each from a melt, at 10 K/ps from 1,900 to 700 K, in a swollen box that it then released, which left it less dense, with wider voids. r²SCAN relaxed the cells to zero pressure, though a cube keeps a shear stress of about 1 GPa, and aged them: it put a vacancy (neutral, and +2) or a proton at each O, or a hydride beside each metal atom, relaxed, undid that and relaxed again, and kept any form that was over 0.04 eV lower with no O–O or metal–metal bond. A wider search can still find lower ones. A sputtered or ALD film isn't made so, and its structure may differ.", "known_errors": "At three sites in r²SCAN with a whole hole, a 3×3×3 mesh in place of the four k-points changed the cross-section by 1% on average, and moved the edge and peaks by at most 0.1 eV, though a faint peak can come or go. No larger cell was tried, and no second code has repeated a spectrum.", "lab_check": "Six measured peaks of crystalline β-Ga₂O₃, In₂O₃ and Mg(OH)₂ were compared with our nearest ones. On the scale that we had fixed beforehand, from the highest peaks of ZnO and MgO, r²SCAN's with a whole hole were 1.0 eV off on average, or 30% of the peaks' spacing, which misses our bar of 15%. That matched different peaks of MgO, so after seeing the spectra we set the scale here on ZnO alone. On it the miss is 0.5 eV (15%) with a whole hole in either functional, which is no fresh test. Half a hole does as well on the oxides, but gives no separate first peak in the hydroxide. The heights weren't checked, and we found no measured spectrum of a film like these or of a defect.", "series": "O K edges: perfect cells of amorphous InGaZnO₄ of low density (5.24 g/cm³)", "cell": {"name": "cell 8", "atoms": "In24 Ga24 Zn24 O96", "side_Å": 13.34, "film's_density_g/cm³": 5.24}, "atoms": [{"O": "atom 100", "neighbours_(and_how_many_O_each_metal_has)": "Zn at 2.00 Å (4 O), In at 2.05 Å (5 O), In at 2.14 Å (5 O), Zn at 2.18 Å (4 O)", "initial-state_shift_in_r²SCAN_eV": -0.07, "cross-section_in_Mb_at_every_0.5_eV_from_528_eV": {"r²SCAN, whole hole": "0.00 0.00 0.00 0.00 0.00 0.02 0.08 0.18 0.33 0.53 0.75 0.88 0.90 0.86 0.79 0.74 0.75 0.78 0.80 0.81 0.84 0.89 0.76 0.58 0.49 0.44 0.43 0.41 0.35 0.33 0.36 0.35 0.32 0.32 0.33 0.34 0.34 0.32 0.31 0.32 0.37"}, "peaks_in_eV_(and_Mb)": {"r²SCAN, whole hole": "533.9 (0.90), 538.4 (0.89), 543.2 (0.36)", "r²SCAN, half a hole": "533.9 (0.87), 538.1 (1.08), 542.9 (0.46)", "LAK, whole hole": "534.0 (0.89), 538.4 (0.85), 543.2 (0.35)"}, "edge_eV": {"r²SCAN, whole hole": 531.76, "r²SCAN, half a hole": 531.76, "LAK, whole hole": 531.6}, "mean_energy_eV": {"r²SCAN, whole hole": 538.35, "r²SCAN, half a hole": 538.61, "LAK, whole hole": 538.29}}, {"O": "atom 138", "neighbours_(and_how_many_O_each_metal_has)": "Ga at 1.83 Å (4 O), Zn at 1.93 Å (4 O), Zn at 1.95 Å (4 O)", "initial-state_shift_in_r²SCAN_eV": -0.14, "cross-section_in_Mb_at_every_0.5_eV_from_528_eV": {"r²SCAN, whole hole": "0.00 0.00 0.00 0.00 0.00 0.00 0.02 0.07 0.16 0.31 0.59 0.91 1.06 1.19 1.21 1.01 0.86 0.83 0.78 0.74 0.72 0.63 0.52 0.45 0.42 0.38 0.37 0.38 0.38 0.38 0.37 0.37 0.37 0.38 0.39 0.44 0.48 0.48 0.42 0.37 0.34"}, "peaks_in_eV_(and_Mb)": {"r²SCAN, whole hole": "534.8 (1.23), 546.2 (0.49)", "r²SCAN, half a hole": "535.0 (1.21), 546.0 (0.57)", "LAK, whole hole": "534.6 (1.18), 546.0 (0.47)"}, "edge_eV": {"r²SCAN, whole hole": 532.35, "r²SCAN, half a hole": 532.48, "LAK, whole hole": 532.19}, "mean_energy_eV": {"r²SCAN, whole hole": 538.63, "r²SCAN, half a hole": 538.98, "LAK, whole hole": 538.51}}, {"O": "atom 161", "neighbours_(and_how_many_O_each_metal_has)": "Ga at 1.88 Å (4 O), Zn at 2.01 Å (4 O), Zn at 2.02 Å (4 O), Zn at 2.14 Å (4 O)", "initial-state_shift_in_r²SCAN_eV": 0.24, "cross-section_in_Mb_at_every_0.5_eV_from_528_eV": {"r²SCAN, whole hole": "0.00 0.00 0.00 0.00 0.00 0.00 0.01 0.04 0.10 0.23 0.40 0.65 0.93 1.20 1.22 1.20 1.26 1.18 1.05 0.94 0.78 0.62 0.54 0.48 0.44 0.41 0.40 0.38 0.38 0.39 0.37 0.33 0.34 0.38 0.42 0.40 0.33 0.29 0.28 0.29 0.29"}, "peaks_in_eV_(and_Mb)": {"r²SCAN, whole hole": "534.7 (1.25), 536.0 (1.26), 545.1 (0.42)", "r²SCAN, half a hole": "536.2 (1.54), 544.8 (0.51)", "LAK, whole hole": "535.8 (1.22), 545.1 (0.42)"}, "edge_eV": {"r²SCAN, whole hole": 532.58, "r²SCAN, half a hole": 532.6, "LAK, whole hole": 532.46}, "mean_energy_eV": {"r²SCAN, whole hole": 538.42, "r²SCAN, half a hole": 538.83, "LAK, whole hole": 538.37}}, {"O": "atom 84", "neighbours_(and_how_many_O_each_metal_has)": "Ga at 1.85 Å (4 O), Zn at 1.98 Å (4 O), In at 2.17 Å (6 O)", "initial-state_shift_in_r²SCAN_eV": -0.46, "cross-section_in_Mb_at_every_0.5_eV_from_528_eV": {"r²SCAN, whole hole": "0.00 0.00 0.00 0.00 0.01 0.05 0.12 0.27 0.49 0.58 0.57 0.57 0.61 0.69 0.74 0.74 0.72 0.77 1.00 1.19 1.05 0.87 0.75 0.72 0.67 0.54 0.44 0.39 0.34 0.31 0.31 0.30 0.29 0.30 0.31 0.31 0.29 0.29 0.32 0.33 0.33"}, "peaks_in_eV_(and_Mb)": {"r²SCAN, whole hole": "537.5 (1.19)", "r²SCAN, half a hole": "537.7 (1.33), 539.6 (1.08)", "LAK, whole hole": "535.3 (0.75), 537.5 (1.15)"}, "edge_eV": {"r²SCAN, whole hole": 531.45, "r²SCAN, half a hole": 531.25, "LAK, whole hole": 531.39}, "mean_energy_eV": {"r²SCAN, whole hole": 538.36, "r²SCAN, half a hole": 538.7, "LAK, whole hole": 538.33}}, {"O": "atom 82", "neighbours_(and_how_many_O_each_metal_has)": "Ga at 1.87 Å (4 O), Ga at 1.88 Å (4 O), In at 2.20 Å (5 O)", "initial-state_shift_in_r²SCAN_eV": 0.48, "cross-section_in_Mb_at_every_0.5_eV_from_528_eV": {"r²SCAN, whole hole": "0.00 0.00 0.00 0.00 0.00 0.00 0.00 0.03 0.16 0.40 0.59 0.79 0.97 1.07 1.12 1.05 0.97 0.87 0.79 0.75 0.79 0.77 0.66 0.59 0.55 0.48 0.40 0.37 0.38 0.40 0.36 0.30 0.26 0.25 0.26 0.31 0.37 0.39 0.36 0.35 0.37"}, "peaks_in_eV_(and_Mb)": {"r²SCAN, whole hole": "534.9 (1.12), 538.2 (0.80), 546.4 (0.40)", "r²SCAN, half a hole": "535.2 (1.16), 538.2 (1.02), 546.0 (0.44)", "LAK, whole hole": "534.8 (1.10), 542.4 (0.41), 546.3 (0.38)"}, "edge_eV": {"r²SCAN, whole hole": 532.19, "r²SCAN, half a hole": 532.08, "LAK, whole hole": 532.08}, "mean_energy_eV": {"r²SCAN, whole hole": 538.42, "r²SCAN, half a hole": 538.8, "LAK, whole hole": 538.34}}, {"O": "atom 98", "neighbours_(and_how_many_O_each_metal_has)": "Ga at 1.91 Å (4 O), In at 2.18 Å (5 O), In at 2.22 Å (6 O), In at 2.23 Å (6 O)", "initial-state_shift_in_r²SCAN_eV": 0.54, "cross-section_in_Mb_at_every_0.5_eV_from_528_eV": {"r²SCAN, whole hole": "0.00 0.00 0.00 0.00 0.00 0.00 0.01 0.07 0.23 0.48 0.75 0.90 0.94 1.00 0.89 0.78 0.79 0.76 0.79 0.88 0.91 0.88 0.85 0.72 0.58 0.51 0.43 0.37 0.36 0.35 0.31 0.28 0.28 0.30 0.31 0.31 0.32 0.32 0.32 0.32 0.34"}, "peaks_in_eV_(and_Mb)": {"r²SCAN, whole hole": "534.5 (1.00), 537.9 (0.91)", "r²SCAN, half a hole": "534.4 (0.97), 538.8 (1.21)", "LAK, whole hole": "534.5 (1.04), 537.7 (0.87)"}, "edge_eV": {"r²SCAN, whole hole": 532.05, "r²SCAN, half a hole": 532.0, "LAK, whole hole": 531.96}, "mean_energy_eV": {"r²SCAN, whole hole": 538.35, "r²SCAN, half a hole": 538.64, "LAK, whole hole": 538.34}}, {"O": "atom 99", "neighbours_(and_how_many_O_each_metal_has)": "In at 2.11 Å (6 O), In at 2.16 Å (5 O), In at 2.17 Å (6 O), In at 2.37 Å (6 O)", "initial-state_shift_in_r²SCAN_eV": 0.02, "cross-section_in_Mb_at_every_0.5_eV_from_528_eV": {"r²SCAN, whole hole": "0.00 0.00 0.00 0.00 0.01 0.03 0.09 0.23 0.47 0.76 1.11 1.37 1.12 0.62 0.39 0.40 0.45 0.44 0.44 0.49 0.64 0.85 0.98 1.03 0.88 0.66 0.51 0.37 0.28 0.26 0.25 0.24 0.25 0.30 0.34 0.36 0.37 0.34 0.31 0.32 0.37"}, "peaks_in_eV_(and_Mb)": {"r²SCAN, whole hole": "533.5 (1.37), 539.4 (1.03), 545.9 (0.38)", "r²SCAN, half a hole": "533.6 (1.50), 539.5 (1.26), 545.6 (0.42)", "LAK, whole hole": "533.5 (1.33), 539.3 (1.00), 545.8 (0.38)"}, "edge_eV": {"r²SCAN, whole hole": 531.54, "r²SCAN, half a hole": 531.35, "LAK, whole hole": 531.51}, "mean_energy_eV": {"r²SCAN, whole hole": 538.22, "r²SCAN, half a hole": 538.36, "LAK, whole hole": 538.25}}, {"O": "atom 73", "neighbours_(and_how_many_O_each_metal_has)": "In at 2.05 Å (4 O), In at 2.08 Å (5 O), In at 2.13 Å (6 O)", "initial-state_shift_in_r²SCAN_eV": -0.12, "cross-section_in_Mb_at_every_0.5_eV_from_528_eV": {"r²SCAN, whole hole": "0.00 0.00 0.00 0.00 0.00 0.02 0.09 0.27 0.54 0.84 1.02 0.98 0.87 0.72 0.63 0.61 0.63 0.68 0.74 0.77 0.73 0.69 0.66 0.57 0.49 0.41 0.34 0.32 0.31 0.30 0.28 0.27 0.28 0.28 0.27 0.29 0.31 0.31 0.33 0.38 0.40"}, "peaks_in_eV_(and_Mb)": {"r²SCAN, whole hole": "533.1 (1.03), 537.5 (0.77)", "r²SCAN, half a hole": "533.8 (1.06), 537.3 (0.94)", "LAK, whole hole": "533.2 (0.99), 537.4 (0.74)"}, "edge_eV": {"r²SCAN, whole hole": 531.46, "r²SCAN, half a hole": 531.37, "LAK, whole hole": 531.39}, "mean_energy_eV": {"r²SCAN, whole hole": 538.01, "r²SCAN, half a hole": 538.16, "LAK, whole hole": 537.98}}], "mean_spectrum_of_those_atoms": {"cross-section_in_Mb_at_every_0.5_eV_from_528_eV": {"r²SCAN, whole hole": "0.00 0.00 0.00 0.00 0.00 0.02 0.05 0.14 0.31 0.52 0.72 0.88 0.93 0.92 0.87 0.82 0.80 0.79 0.80 0.82 0.81 0.77 0.71 0.64 0.56 0.48 0.41 0.37 0.35 0.34 0.33 0.31 0.30 0.31 0.33 0.34 0.35 0.34 0.33 0.34 0.35", "r²SCAN, half a hole": "0.00 0.00 0.00 0.00 0.01 0.04 0.09 0.19 0.31 0.47 0.65 0.80 0.87 0.89 0.88 0.89 0.92 0.93 0.96 1.01 1.01 0.98 0.94 0.89 0.79 0.66 0.57 0.51 0.47 0.43 0.39 0.37 0.37 0.38 0.39 0.40 0.40 0.38 0.37 0.38 0.39", "LAK, whole hole": "0.00 0.00 0.00 0.00 0.01 0.02 0.07 0.17 0.33 0.53 0.73 0.87 0.92 0.91 0.85 0.80 0.77 0.74 0.76 0.79 0.77 0.73 0.68 0.62 0.54 0.46 0.40 0.36 0.34 0.34 0.32 0.30 0.30 0.31 0.33 0.34 0.34 0.33 0.32 0.33 0.34"}, "peaks_in_eV_(and_Mb)": {"r²SCAN, whole hole": "534.0 (0.93), 537.6 (0.82)", "r²SCAN, half a hole": "537.7 (1.02)", "LAK, whole hole": "534.1 (0.92), 537.5 (0.79)"}, "edge_eV": {"r²SCAN, whole hole": 531.84, "r²SCAN, half a hole": 531.77, "LAK, whole hole": 531.77}, "mean_energy_eV": {"r²SCAN, whole hole": 538.35, "r²SCAN, half a hole": 538.64, "LAK, whole hole": 538.3}}, "run_times": ["r²SCAN ground state, with core levels and field gradients, in VASP (168 atoms): 573 s on 16 vCPUs (AMD EPYC).", "r²SCAN single point with a core hole, and its absorption at that density, in VASP, 8 runs (168 atoms): 1,835 to 3,375 s each on 16 vCPUs (AMD EPYC, Intel Xeon).", "r²SCAN single point with half a core hole, and its absorption at that density, in VASP, 8 runs (168 atoms): 2,143 to 3,868 s each on 16 vCPUs (AMD EPYC, Intel Xeon).", "LAK single point with a core hole, and its absorption at that density, in VASP, 8 runs (168 atoms): 1,516 to 3,448 s each on 16 vCPUs (AMD EPYC, Intel Xeon).", "LAK ground state, with core levels and field gradients, in VASP (168 atoms): 772 s on 16 vCPUs (Intel Xeon)."]}